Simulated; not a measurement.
{"formula": "C9H12ClN3O3Zn", "space_group": "P-1", "property": "refractive index and optical absorption", "method": {"name": "r²SCAN+rVV10 by independent particles, moved to HSE06's gap, without excitons, local fields, phonons or spin–orbit coupling", "program": "dft", "known_error": "In our tests on three crystals of molecules or rare-gas atoms the refractive index was 6 to 9% too high, partly because their relaxed cells are denser than the measured ones."}, "notes": ["Local fields, which are strong in a molecule or a molecular ion, would lower the index most along its bonds, and can halve the birefringence, though they hardly changed a carbonate's.", "The onsets rest on HSE06's gap, which is too narrow in such crystals, and leave out excitons, which lower a real edge and so take back much of that error, or reverse it. In our two tests, that gap lay 0.3 and 0.4 eV above the measured edge of absorption.", "The remaining notes are on the crystal's structure and ground state.", "In a crystal of molecules, the gap in r²SCAN+rVV10 was typically 35 to 45% narrower than by G₀W₀ in our tests."], "values": {"refractive_index_at_long_wavelengths": 1.79, "electronic_permittivity": 3.19, "refractive_index_at_589_nm": 1.87, "refractive_index_at_589_nm_by_polarisation": {"at 36° from b": 1.54, "at 24° from a": 1.84, "at 18° from c": 2.16}, "birefringence_at_long_wavelengths": 0.488, "birefringence_at_589_nm": 0.618, "abbe_number": 11, "onset_of_direct_absorption_at_1_per_μm_eV": 3.45, "onset_above_band_gap_eV": 0.25, "onset_of_direct_absorption_at_10_per_μm_eV": 3.55, "direct_absorption_at_589_nm_per_μm": 0, "efficiency_of_an_ideal_solar_cell_0.5_μm_thick_by_direct_absorption_percent": 1.7}, "structure": {"cell": {"a": 6.765, "b": 8.067, "c": 11.442, "alpha": 72.9, "beta": 79.5, "gamma": 77.1}, "sites": [["N", "2i", 0.0118, 0.1527, 0.3028], ["N", "2i", 0.0643, 0.0806, 0.1177], ["N", "2i", 0.0947, 0.164, 0.3994], ["H", "2i", 0.0889, 0.8983, 0.8861], ["H", "2i", 0.139, 0.7919, 0.7077], ["H", "2i", 0.1623, 0.0254, 0.0544], ["H", "2i", 0.1857, 0.715, 0.5336], ["H", "2i", 0.1768, 0.5118, 0.2001], ["H", "2i", 0.1789, 0.3937, 0.8555], ["H", "2i", 0.2604, 0.5899, 0.3748], ["H", "2i", 0.4077, 0.7337, 0.1179], ["H", "2i", 0.3723, 0.6333, 1.006], ["H", "2i", 0.4413, 0.218, 0.7382], ["H", "2i", 0.4416, 0.9521, 0.8854], ["H", "2i", 0.4005, 0.2833, 1.0094], ["Zn", "2i", 0.4071, 0.1015, 0.3773], ["C", "2i", 0.0247, 0.7631, 0.5205], ["C", "2i", 0.0398, 0.2655, 0.5835], ["C", "2i", 0.0607, 0.5906, 0.2498], ["C", "2i", 0.1075, 0.6353, 0.3478], ["C", "2i", 0.1379, 0.3559, 0.781], ["C", "2i", 0.1413, 0.0861, 0.2152], ["C", "2i", 0.2412, 0.2063, 0.6179], ["C", "2i", 0.2861, 0.257, 0.7158], ["C", "2i", 0.4351, 0.7382, 0.0202], ["O", "2i", 0.3285, 0.0346, 0.2279], ["O", "2i", 0.3388, 0.9063, 0.9512], ["O", "2i", 0.3836, 0.1065, 0.5591], ["Cl", "2i", 0.4425, 0.6672, 0.7319]], "relaxed_in": "r²SCAN+rVV10", "starting_structure": "a measured one from the Crystallography Open Database"}, "ground_state": {"method": "r²SCAN+rVV10", "program": "dft", "energy_above_hull_meV_per_atom": 196, "magnetic_order": "none"}, "notes_on_the_results": {"notes": ["Every transition is moved up by 0.74 eV, which makes the least direct gap 3.20 eV, as in HSE06. That is also its band gap.", "The transition across r²SCAN+rVV10's least direct gap, at Γ, is forbidden or nearly so: its Kane energy 2|p|²/m is under 0.01 eV. The first transition at that point whose mean Kane energy is 1 eV or more lies 0.55 eV higher.", "Some polarisation reaches 1 per μm at 3.34 eV, and each has done so by 4.14 eV. But they don't all reach it at once until 5.00 eV.", "Up to 10 eV, the mean ε₂, smoothed by 0.1 eV, has 5 peaks, of which the lowest in energy and the most prominent are 4.2 at 3.7 eV, 3.9 at 4.2 eV, 1.4 at 5.2 eV and 2.5 at 6.0 eV.", "Sunlight (AM1.5G) offers 1.1 mA/cm² above the band gap of 3.20 eV, of which a film 500 nm thick on a mirror, with no reflection at its front, absorbs 0.6. With only the radiative loss of a perfect absorber with that gap, a film's efficiency would be 1.7%.", "The remaining notes are on the crystal's structure and ground state.", "Its volume ends 9% smaller than in the measured structure from which it began. The calculation leaves out thermal and zero-point expansion."]}, "run_times": {"this_property": ["HSE06 single point with band energies (58 atoms, 18 k-points, bands at 6 k-points): 47 s on 32 vCPUs (Intel Xeon).", "r²SCAN+rVV10 single point with independent-particle optics (58 atoms, 32 k-points, 8-point k-mesh for the optics, 240 bands, k·p interpolation between the k-points): 46 s on 16 vCPUs (AMD EPYC).", "r²SCAN+rVV10 single point with independent-particle optics (58 atoms, 32 k-points, 1 k-point for the optics, 75 empty bands): 37 s on 16 vCPUs (AMD EPYC).", "Together these used 47 vCPU-minutes."]}}